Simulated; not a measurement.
{"formula": "SnGe3O8", "space_group": "Immm", "property": "point defect", "of": {"defect": "interstitial H"}, "method": {"name": "r²SCAN supercell at one k-point, searched from several starting structures in PBEsol, corrected for its size, and set against HSE06's band edges, with the energies of the states that are stable or nearly so from a larger supercell of 252 atoms", "program": "VASP 6.6.1, with our DFT code for the band edges and the permittivity, and pydefect 0.10.1 for the correction", "known_error": "Hydrogen's levels were 0.07 eV from measured ones on average in eight semiconductors, though in wide gaps it came out deep where a shallow state is also seen; formation energies were 0.5 eV off for Schottky and Frenkel pairs, nearly all in halides, and a like calculation of neutral oxygen vacancies was 0.8 eV off; those tests had no larger supercell."}, "notes": ["Charges from +1 to −1 were calculated, in a supercell of 96 atoms whose images lie 10.8 Å apart. There, at one mean-value k-point, away from Γ, VASP relaxed 14 defect structures with PBEsol, and then, with r²SCAN, the best at each charge that the defect held. A relaxation stops, often at its first step in the second functional, once it is predicted to gain under 4 meV more in the first or 8 meV in the second, and that gain is counted. One that runs out of steps may have up to 50 meV left. The size correction (after Kumagai and Oba) uses a static permittivity of 10.8 to 19.6 by axis.", "Only its likeliest places were calculated, so a lower one may have been missed. Only the nearest neighbours are listed, so longer bonds may be left out. HSE06 often makes so wide a gap too narrow, by a few tenths of an eV or, in the widest, by over 2 eV, so levels may lie further from one edge or both than is given, and one just inside the true gap may be missed. The edges' error also passes into the formation energies of charged states, and of those with a shallow or localised carrier.", "The remaining notes are on the crystal's structure and ground state.", "The gap of an oxide of Zn, Cd, In or tetravalent Sn in r²SCAN is often half the real one."], "values": {"host_band_gap_eV": 3.28, "stable_charges": [1, 0], "transition_levels": [{"charges": "+1/0", "above_valence_band_eV": 3.26, "below_conduction_band_eV": 0.02, "kind": "shallow donor"}], "formation_energy_with_fermi_level_at_valence_band_top_eV": {"+1": -1.75, "0": 1.51}, "formation_energy_with_fermi_level_in_mid_gap_eV": -0.11, "growth_for_these_energies": {"favours_the_defect": "most", "chemical_potentials_from_elements_at_0_K_eV": {"H": -0.71}, "in_equilibrium_with": ["H₂ gas at 1000 K and 1 bar"]}}, "structure": {"cell": {"a": 5.914, "b": 6.322, "c": 6.424}, "sites": [["Sn", "2a", 0, 0, 0], ["Ge", "2b", 0, 0.5, 0.5], ["Ge", "4f", 0.2527, 0.5, 0], ["O", "4i", 0, 0, 0.3144], ["O", "4j", 0.5, 0, 0.3107], ["O", "8n", 0.2667, 0.1998, 0]], "relaxed_in": "r²SCAN", "starting_structure": "an ordered model of a disordered alloy, made by putting other elements into a structure from the Materials Project or the Crystallography Open Database and relaxing it with the learned potential PET-OMat"}, "ground_state": {"method": "r²SCAN", "program": "our DFT code", "energy_above_hull_meV_per_atom": 42, "magnetic_order": "none"}, "notes_on_the_results": {"notes": ["Aligned by the mean electrostatic potential, HSE06's valence-band top lies 0.92 eV below r²SCAN's, and its conduction-band bottom 0.29 eV above r²SCAN's, whose gap is 2.07 eV with the supercell's settings. These values leave out spin–orbit coupling, which hardly changes the ground state's gap. Unless it is said below, a deep level stays put while those edges move, so its depth changes by that edge's shift.", "With r²SCAN, VASP also relaxed the states that are stable or nearly so in a larger supercell, of 252 atoms whose images lie 14.1 Å apart, and corrected them likewise. That changed their energies by 0.00 eV at +1. The results include those changes, while the structures and any other state's energy are the first cell's. Counting from the valence-band top, the first cell alone gave (+1/0) shallow, about 0.017 eV from the conduction-band bottom by a hydrogen-like model.", "The level (+1/0) is shallow: no deeper state of its electron was found by a search that began in PBEsol, and a hydrogen-like model with a calculated band mass of 0.25 free-electron masses binds it by roughly 0.017 eV.", "At a charge of +1, it has 1 O at 1.00 Å.", "H₂ is taken as no richer than at 1000 K and 1 bar, and all else is at 0 K. Steam and hydrogen's other gaseous compounds are counted only as solids at 0 K, so in a crystal that hydrogen reduces easily the true formation energy is higher. With the Fermi level less than 1.75 eV above the valence-band top its energy is below zero, so it would form until it had pushed the Fermi level back."]}, "run_times": {"this_property": ["Our DFT code, r²SCAN single point (12 atoms, 72 k-points): 5 s on 4 vCPUs (Intel Xeon 6975P-C).", "Our DFT code, HSE06 single point (12 atoms, 108 k-points): 17 s on 16 vCPUs (AMD EPYC).", "Our DFT code, r²SCAN single point with band energies (12 atoms, 192 k-points, bands at 4 k-points): 6 s on 4 vCPUs (AMD EPYC 9R45).", "Our DFT code, r²SCAN DFPT Γ-point phonons, permittivity and Born charges with their ground state (12 atoms, 5×5×5 k-mesh, further k-points of its own for the field's response): 95 s on 4 vCPUs (Intel Xeon 6975P-C).", "pydefect, finite-size charge corrections, 17 runs: 2 to 3 s each on 4 vCPUs (AMD EPYC), summing to 41 s.", "Its runs, timed or not, include those on the perfect crystal, and any on an element, but not those behind its hull of competing phases."]}}